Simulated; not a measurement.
{"formula": "RbLu(SO4)2", "space_group": "P2/c", "property": "effective masses", "method": {"name": "r²SCAN without spin–orbit coupling or phonons, as the bare bands' conductivity masses, averaged over each edge's carriers at 300 K", "program": "The DFT code and BoltzTraP2 26.3.1", "known_error": "We have no test on bands as narrow as its holes', whose masses depend strongly on the functional, and whose real carriers often hop as small polarons, while in our tests the electrons' masses of 12 semiconductors were 8% off HSE06's."}, "notes": ["A carrier's mass is the harmonic mean over directions.", "The distance to the next band is the least at one k-point, among the states within 0.1 eV of the edge.", "A density-of-states mass gives the effective density of states at 300 K, and can lie under the conductivity mass where a band isn't parabolic.", "r²SCAN puts lutetium's filled 4f level too high, so it may form the valence top here or mix into it, where a real crystal's doesn't.", "Values are capped at 50 mₑ. A heavier mass is only rough, and the interpolation's noise can make it far too light.", "Coordinates of k are in the reciprocal axes of the conventional cell.", "The remaining notes are on the crystal's structure and ground state.", "The gap in r²SCAN is typically 20 to 30% too narrow, by our tests."], "structure": {"cell": {"a": 8.791, "b": 5.081, "c": 7.591, "beta": 95.73}, "sites": [["Rb", "2e", 0, 0.1866, 0.25], ["Lu", "2f", 0.5, 0.1025, 0.25], ["S", "4g", 0.286, 0.3228, 0.8424], ["O", "4g", 0.1441, 0.3166, 0.9234], ["O", "4g", 0.2812, 0.1515, 0.6832], ["O", "4g", 0.3257, 0.4044, 0.2971], ["O", "4g", 0.4191, 0.2077, 0.9597]], "relaxed_in": "r²SCAN", "starting_structure": "a calculated one from the Materials Project"}, "values": {"electron_mass_mₑ": 0.52, "electron_masses_by_direction_mₑ": {"at 13° from the normal to the ab plane": 0.53, "across that direction": 0.51}, "electron_density_of_states_mass_mₑ": 0.51, "effective_density_of_conduction_states_at_300_K_per_cm3": 9.1e+18, "conduction_bottom_at": "Γ", "distance_to_the_next_conduction_band_eV": 0.22, "hole_mass_mₑ": 16, "hole_masses_by_direction_mₑ": {"at 2° from c": 6.9, "along b": 40, "at 2° from the normal to the bc plane": "over 50"}, "hole_density_of_states_mass_mₑ": 14, "effective_density_of_valence_states_at_300_K_per_cm3": 1.3e+21, "valence_top_at": "zone-boundary point k = (0.5, 0, 0)", "distance_to_the_next_valence_band_eV": 0.0}, "ground_state": {"method": "r²SCAN", "program": "dft", "energy_above_hull_meV_per_atom": 0, "magnetic_order": "none"}, "notes_on_the_results": {"notes": ["Holes, whose edge lies at the zone-boundary point k = (0.5, 0, 0): 6.87 mₑ at 2° from c, 40.2 along b and 57 at 2° from the normal to the bc plane, with a harmonic mean of 16.0. Their density-of-states mass, with all bands and valleys, is 14.2 mₑ. At the edge's own wavevector, the next band lies 0.06 eV lower. Among the states within 0.1 eV of the edge, that vertical distance falls to zero."]}, "run_times": {"this_property": ["r²SCAN single point with band energies, 5 runs (24 atoms, 32 k-points): from 9 s (bands at 53 k-points) to 25 s (bands at 320 k-points) on 16 vCPUs (AMD EPYC), summing to 1.7 min.", "BoltzTraP2, band interpolation and Boltzmann transport (24 atoms, 11 bands, 527 irreducible k-points): 9 s on 4 vCPUs (AMD EPYC).", "Together these used 27 vCPU-minutes."]}}